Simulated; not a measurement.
{"fragment": "C2H6", "formula": "C2H6", "face": "Al₃Sc(111)", "about": "Part of a network of reactions for the thermal atomic layer deposition of Al3Sc on itself. The slab was cut from the crystal at rev-vdW-DF2's lattice (a = 4.094 Å), and is 7.3 Å thick, with its lowest 50% of atoms held and Al and Sc outermost. In rev-vdW-DF2 it had the lowest surface energy of 9 endings of 5 low-index faces that aren't polar, each in its smallest cell, at chemical potentials midway between those of the film's equilibria with its two neighbouring solids. In rev-vdW-DF2's tests of this slab with Cl, CO and an adatom, a finer k-mesh than the energies' moved an energy of adsorption by up to 0.03 eV (2.3%), a wider cell (where the site was the same) by 0.04 eV (2.8%), and more held layers by 0.11 eV (7.6%), where the percentages are of those energies' mean size.", "method": "Plane-wave PAW DFT. rev-vdW-DF2 made the structures and vibrations, from starts that learned potentials proposed, and r²SCAN+rVV10, optB88-vdW and RPBE are single points on those structures. optB88-vdW is close kin to rev-vdW-DF2, so their agreement shows little, and RPBE has no dispersion, so it binds large fragments too weakly. A star marks what is adsorbed. Each fragment is alone in its cell on a clean face, where a film that grows is crowded and rough. Energies are electronic, with no zero-point energy unless they say so. The slab is Al48Sc16, with its lowest 32 atoms held, in a cell of 1.16 nm² by 25 Å, with a dipole correction. Its k-mesh is 2×2 shifted for structures and 3×3 shifted for energies, which are extrapolated from a Gaussian smearing of 0.2 eV. Each energy had a search for lower electronic states. rev-vdW-DF2's also tested for a magnet, and the other methods have spin only where it found one. Free molecules and solids were relaxed in rev-vdW-DF2 too, in cells and meshes of their own, and each method has one cutoff for them and the slab. Atoms count as bonded within 1.22 times the sum of their covalent radii plus 0.1 Å, and hollows of different stacking aren't told apart. Wavenumbers are with the slab held still, so by the reduced mass the stretch of a bond to one of its atoms is too low, by up to about half where that atom is much the lighter.", "search": "The learned potential PET-MAD relaxed 40 starts, which were made by docking it at random sites. It then tried 16 changes to the lowest. Another learned potential relaxed 96 more starts. DFT relaxed 5 of the proposed structures.", "known_errors": ["Against 9 binding energies of H, O and small molecules on Ru, Rh and Ir, derived from measurements, the mean absolute error was 0.33 eV (29% of the mean size) in rev-vdW-DF2, 0.49 (43%) in r²SCAN+rVV10, 0.33 (29%) in optB88-vdW and 0.29 (25%) in RPBE. In rev-vdW-DF2, all of them were too strong. RPBE's error is mostly that of NH₃ and two alkanes, which it binds too weakly or not at all. In rev-vdW-DF2, 7 differences between them of over 0.2 eV (0.61 on average) were 25% off, and 100% had the right sign. So rev-vdW-DF2 missed our pass mark (0.2 eV and 25%, with differences under 50% off and 85% right in sign). Trends between faces are barely tested. No measured case had a halogen, a precursor or a large ligand, or was on Mo or a compound.", "A random 75 early fragments were searched again, about three times as hard and from another seed. In rev-vdW-DF2 that found a state over 0.1 eV lower (3% of a mean formation energy) in 6 of them, by at most 0.8 eV. The larger ones among them had had about 50 to 65 starts on PET-MAD, where later ones have 112."], "adsorption_energy_eV": {"reaction": "C2H6(g) → C2H6*", "rev-vdW-DF2": -0.3, "r²SCAN+rVV10": -0.31, "optB88-vdW": -0.33, "RPBE": 0.12, "range": "0.45 eV, 170% of their mean size (0.03 eV without RPBE)", "signs": "differ, but only by RPBE's"}, "formation_energy_eV": {"reaction": "2 CH4(g) → C2H6* + H2(g)", "rev-vdW-DF2": 0.41, "r²SCAN+rVV10": 0.49, "optB88-vdW": 0.38, "RPBE": 0.94, "range": "0.56 eV, 101% of their mean size (0.11 eV without RPBE)", "signs": "agree"}, "desorption": {"about": "Whole, by detailed balance with an ideal gas, assuming that every collision sticks with no barrier, on 15 sites a nm². It may react sooner. The adsorbate's atoms vibrate harmonically on a rigid slab, with imaginary modes and those under 50 cm⁻¹ raised to that, which understates the entropy of what is loosely bound.", "°C": [200, 300, 400], "rev-vdW-DF2_zero_point_change_on_adsorbing_eV": 0.01, "free_energy_of_adsorption_at_10_Pa_eV": {"rev-vdW-DF2": [0.7, 0.89, 1.09], "r²SCAN+rVV10": [0.68, 0.88, 1.07], "optB88-vdW": [0.66, 0.86, 1.05]}, "log10_rate_constant_per_s": {"rev-vdW-DF2": [11.6, 12.0, 12.2], "r²SCAN+rVV10": [11.5, 11.9, 12.1], "optB88-vdW": [11.2, 11.7, 12.0], "range": [0.4, 0.3, 0.2]}, "unbound_at_this_structure_or_too_weakly_bound_for_a_rate_in": ["RPBE"]}, "in_rev-vdW-DF2": {"bonded": "no bond to the slab", "bonds_to_the_slab_Å": "none, and the nearest contact is 2.51 Å", "own_bonds_Å": {"C1–H2": 1.11, "C1–H3": 1.11, "C1–H4": 1.1, "C1–C5": 1.52, "C5–H6": 1.1, "C5–H7": 1.1, "C5–H8": 1.1}, "bader_charge_e": -0.08, "bader_charges_e": {"C1": -0.01, "H2": -0.05, "H3": -0.05, "H4": 0.01, "C5": 0.04, "H6": -0.01, "H7": -0.0, "H8": -0.0}, "work_function_eV": {"clean": 4.43, "with_it": 4.15}, "largest_move_of_a_slab_atom_Å": 0.09, "wavenumbers_cm-1": "22 52 69 89 115 140 318 787 818 988 1158 1187 1321 1365 1424 1444 1446 1473 2822 2869 2938 2986 3006 3012", "structure_Å": "C1 0.00 0.00 2.88; H2 -0.65 0.65 2.25; H3 0.56 -0.71 2.23; H4 -0.67 -0.61 3.49; C5 0.96 0.84 3.71; H6 1.61 1.45 3.07; H7 0.41 1.53 4.37; H8 1.60 0.21 4.34"}, "run_times": ["a search for a fragment's poses with the learned potential PET-MAD (72 atoms): 192 s on 16 vCPUs (AMD EPYC).", "relaxations with a learned potential, and not DFT (72 atoms): 8 s on one shared H100.", "rev-vdW-DF2 relaxation of a slab, 6 runs (64 to 72 atoms): 17 to 233 s each on 16 vCPUs (AMD EPYC).", "rev-vdW-DF2 single point on a slab, with a search for lower electronic states, 3 runs (64 to 72 atoms): 14 to 202 s each on 16 vCPUs (AMD EPYC).", "r²SCAN+rVV10 single point on a slab, with a search for lower electronic states, 2 runs (64 to 72 atoms): 59 to 90 s each on 16 vCPUs (AMD EPYC).", "optB88-vdW single point on a slab, with a search for lower electronic states, 2 runs (64 to 72 atoms): 23 to 45 s each on 16 vCPUs (AMD EPYC).", "RPBE single point on a slab, with a search for lower electronic states, 2 runs (64 to 72 atoms): 12 to 35 s each on 16 vCPUs (AMD EPYC).", "rev-vdW-DF2 force constants of an adsorbate by finite differences in the DFT code, 2 runs (72 atoms): 254 to 300 s each on 16 vCPUs (AMD EPYC)."]}